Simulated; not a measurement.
{"formula": "MnS", "space_group": "F-43m", "property": "the electronic and static permittivities, Born charges and optical vibrations at Γ", "method": {"name": "the dielectric response, starting from the crystal as relaxed in B3LYP", "program": "our DFT code", "run_in": "B3LYP", "as_run": ["Our DFT code calculated the response to a field and the vibrations at Γ by perturbation theory in B3LYP, for the relaxed crystal, in its magnetic order and averaged over that order's domains. The force constants come from a coarser k-mesh than usual, on which soft polar vibrations come out too soft."], "by_quantity": ["birefringence: B3LYP, of the electrons alone, at long wavelengths; in size", "refractive index: B3LYP, of the electrons alone, at long wavelengths"], "in_general": "Perturbation theory gives the electronic permittivity and, except in most magnets, the Born charges. Where it can't take the ground state's functional, another stands in. Harmonic vibrations give the ions' part. Against measurements, r²SCAN's electronic permittivity was typically 5% off (HSE06's 2%), at worst 31% high or 66% low, and the top frequency 3%. Across 120 crystals, r²SCAN's static permittivity was typically 4% off below 20, and 21% above. Our DFT code gives the electrons' response and force constants. A repeat uses VASP. Our own scripts take slopes where runs give only forces or Berry phases, impose symmetry and sum rules, find the modes, and apply Gonze and Lee's formulas."}, "notes": ["Our DFT code calculated the response to a field and the vibrations at Γ by perturbation theory in B3LYP, for the relaxed crystal, in its magnetic order and averaged over that order's domains. The force constants come from a coarser k-mesh than usual, on which soft polar vibrations come out too soft."], "structure": {"cell": {"a": 5.669}, "sites": [["Mn", "4a", 0, 0, 0], ["S", "4c", 0.25, 0.25, 0.25]], "relaxed_in": "B3LYP", "starting_structure": "a measured one from the Crystallography Open Database"}, "values": {"electronic_permittivity": 5.01, "static_permittivity": 7.9, "refractive_index": 2.238, "birefringence": 0, "lowest_optical_vibration_at_Γ_in_cm⁻¹": 265, "highest_vibration_at_Γ_without_the_longitudinal_shift_in_cm⁻¹": 265, "highest_vibration_at_Γ_with_the_longitudinal_shift_in_cm⁻¹": 333}, "notes_on_the_results": {"notes": ["Electronic permittivity ε∞, with the ions held: 5.01. Well below the gap and above the vibrations, the mean gives a refractive index of 2.238.", "Born charges in e, as means over directions: Mn +1.96, S −1.96.", "Static permittivity, with the ions free and the cell held: 7.93. The ions' part comes from the vibration at 265 cm⁻¹, whose kinetic energy is 63% S and 37% Mn.", "Optical vibrations at Γ, without the longitudinal shift, in cm⁻¹: 265* (×3). Those marked * are infrared-active. With the field that a long polar wave brings, the highest frequency in any direction is 333 cm⁻¹."]}, "run_times": {"this_calculation": ["Our DFT code, B3LYP DFPT Γ-point phonons with their ground state (8 atoms, 16 k-points, spin-polarised): 12 min on 16 vCPUs (Intel Xeon).", "Our DFT code, B3LYP single point (8 atoms, 32 k-points, spin-polarised): 42 s on 16 vCPUs (Intel Xeon).", "Our DFT code, B3LYP DFPT permittivity and Born charges with their ground state, 2 runs (8 atoms, spin-polarised): 4.0 min (32 k-points) and 17 min (5×5×5 k-mesh) on 32 vCPUs.", "Together these used 14 vCPU-hours."]}}